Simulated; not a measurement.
{"formula": "Rb4ScPu3S8", "space_group": "R-3m", "property": "effective masses", "method": {"name": "r²SCAN+rVV10 without spin–orbit coupling or phonons, as the bare bands' conductivity masses, averaged over each edge's carriers at 300 K", "program": "The DFT code and BoltzTraP2 26.3.1"}, "notes": ["A carrier's mass is the harmonic mean over directions.", "The distance to the next band is the least at one k-point, among the states within 0.1 eV of the edge.", "A density-of-states mass is that of one band with both spins which would hold as many carriers.", "Spin–orbit coupling splits a degenerate valence top, and can make the holes' density-of-states mass lighter.", "The moments are held in their order, which a real crystal may have lost at 300 K. Another order, even of nearly the same energy, can halve or double a heavy mass.", "Values are capped at 50 mₑ. A heavier mass is only rough, and the interpolation's noise can make it far too light.", "The calculated cell is nearly 4 copies of a smaller one. That folds the bands, so the next band can be the same one, brought from another wavevector.", "In reality an actinide's 5f bands are much changed by spin–orbit coupling and by correlation, which are left out, so the figures for any edge that is made of them are only a rough guide.", "The remaining notes are on the crystal's structure and ground state.", "A partly filled 5f shell has several states in r²SCAN, and a calculation can end in one that is up to 0.1 eV per atom above the lowest, with another gap and another ranking of the magnetic orders.", "r²SCAN puts the filled 5f levels of plutonium too high and the empty ones too low, so the real gap may be much wider than r²SCAN's.", "With spin–orbit coupling a gap in r²SCAN+rVV10 is usually too narrow, so it needn't be nearer the real one than the gap without.", "r²SCAN+rVV10 can choose the wrong magnetic order, or give one to a crystal that really has none."], "caution": "Some of these results are doubtful; see the notes after them.", "structure": {"cell": {"a": 8.153, "c": 22.72}, "sites": [["Rb", "3a", 0, 0, 0], ["Rb", "9e", 0.5, 0, 0], ["Sc", "3b", 0, 0, 0.5], ["Pu", "9d", 0.5, 0, 0.5], ["S", "6c", 0, 0, 0.2328], ["S", "18h", 0.1588, 0.8412, 0.5634]], "relaxed_in": "r²SCAN+rVV10", "starting_structure": "a calculated one from the Alexandria database"}, "values": {"electron_mass_mₑ": 9.3, "electron_masses_by_direction_mₑ": {"in the ab plane": 6.3, "along c": "over 50"}, "electron_density_of_states_mass_mₑ": 17, "effective_density_of_conduction_states_at_300_K_per_cm3": 1.8e+21, "distance_to_the_next_conduction_band_of_its_spin_eV": 0.0, "distance_to_the_conduction_bottom_of_the_other_spin_eV": 0.45, "hole_mass_mₑ": 49, "hole_masses_by_direction_mₑ": {"in the ab plane": 37, "along c": "over 50"}, "hole_density_of_states_mass_mₑ": 14, "effective_density_of_valence_states_at_300_K_per_cm3": 1.2e+21, "distance_to_the_next_valence_band_of_its_spin_eV": 0.0, "distance_to_the_valence_top_of_the_other_spin_eV": 1.8}, "ground_state": {"method": "r²SCAN+rVV10", "program": "dft", "energy_above_hull_meV_per_atom": 7, "magnetic_order": "ferromagnetic", "kind_of_order_is_decided_in_this_method": false}, "notes_on_the_results": {"notes": ["Electrons: 6.30 mₑ in the ab plane and 170 along c, with a harmonic mean of 9.27. Their density-of-states mass, that of one band with both spins which would hold as many carriers as all their valleys do, is 17.2 mₑ. At the edge's own wavevector, the next band of its spin lies 0.04 eV higher. Among the states within 0.1 eV of the edge, that vertical distance falls to zero. The other spin's edge lies about 0.45 eV higher.", "Holes: 37.3 mₑ in the ab plane and 130 along c, with a harmonic mean of 49.0. Their density-of-states mass, that of one band with both spins which would hold as many carriers as all their valleys do, is 13.5 mₑ. Two bands of one spin meet at the edge, to within 5 meV. The other spin's edge lies about 1.80 eV lower.", "The gap of these bands, 0.70 eV, is well under HSE06's, 2.15, so their edges may be other states than the real ones, or have other shapes.", "The remaining notes are on the crystal's structure and ground state.", "The ground state's moments on plutonium are the spins alone, without the orbital moments that spin–orbit coupling brings. The real moments on plutonium, and their order, may be quite different, or they may vanish.", "The magnetic order is undecided, since the lowest states are too close to rank with confidence."], "on_the_method": {"known_error": "We have no test on magnets or on bands as narrow as its electrons' and holes', whose masses depend strongly on the functional, and whose real carriers often hop as small polarons."}}, "run_times": {"this_property": ["r²SCAN+rVV10 single point with band energies, 6 runs (16 atoms, 98 k-points, spin-polarised): from 39 s (bands at 1 k-point) to 3.3 min (bands at 320 k-points) on 16 vCPUs, summing to 9.2 min.", "BoltzTraP2, band interpolation and Boltzmann transport (16 atoms, 16 bands, 376 irreducible k-points): 4 s on 4 vCPUs (AMD EPYC).", "Together these used 2.4 vCPU-hours."]}}